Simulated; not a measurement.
{"material": "In2Te3", "space_group": "R-3m (166)", "method": "Plane-wave PAW DFT in our DFT code, on a perfect, fully ordered crystal, which may really be disordered, or stable only at another pressure or temperature. The main method, r²SCAN, relaxed it at 0 K within its space group, and searched its primitive cell for a lower electronic or magnetic state. Its Fermi surface is in r²SCAN, PBEsol, LAK (the meta-GGA of Lebeda, Aschebrock and Kümmel), HSE06 and r²SCAN with spin–orbit coupling, all from that structure and any moments, with no further search. Spin–orbit coupling is left out unless it's named. The interpolated bands were cut into sheets at a row of energies, for a thermal mean at 295 K, and Chambers's formula was summed over the electrons' semiclassical orbits on them, without magnetic breakdown. Except in any section on phonons, the scattering isn't calculated. Every state is assumed to have either the same mean free path λ or the same relaxation time, whose size then cancels from the weak-field Hall coefficient.", "definitions": "The Hall tensor R is that of E = (R B) × J, and is negative for electrons. Its mean is a third of its trace. The Hall density is 1/|eR|, from that mean, and counts the carriers only for a single round pocket. ρλ is the resistivity times an equal path, and its mean is that of the mean conductivity. The Hall mobility is the size of the mean R over the mean resistivity, so in an anisotropic metal it mixes directions. It's left out where the anisotropy is extreme, or puts it above the mobility for every choice of axes. The ballistic conductance is per area of the named plane. x lies along a, y in the plane of a and b, and z at right angles to both.", "tests": "Our tests, as shares of a Hall tensor's largest component (or of 0.5e-10 m³/C, if that is more), for assumed scattering: in the main method, finer meshes and sheets moved about 4,000 metals' tensors at 0 K by a median 0.3%, about one in 100 by over 10%, and the worst by 56%. Our own sum over the triangles stands in for the orbits where the usual sheets failed, where ρλ differs over tenfold between directions, or where the tensors at 0 and 295 K lie very far apart. In PBEsol, VASP with BoltzTraP2 repeated 131 cells of up to 8 atoms within a median 2.5% for equal paths and 5% for equal times, though a tenth were over about 20% off, and the worst 73%. The finer settings moved the mean transverse magnetoresistance at 100 T nm by a median 0.3% of itself and up to 20%, where it's over 0.001%. HSE06's k-mesh is twice as coarse as the others', and neither it nor the phonons' meshes were tested.", "lab_check": "Our Hall coefficients missed their lab check, which was fixed beforehand for equal paths. In 15 nonmagnetic compounds at room temperature, two of them silicides and none an aluminide, the main method's differed from the measured ones by a median 59%, with one sign wrong, and 5 of 14 elements' signs were wrong too. For equal times the compounds' differed by 57%, with no sign wrong. With the phonons' own scattering they differed by 39%, with no sign wrong, in the 14 that gave a value. Most of the measurements are of films or were read off figures, and three doubtful ones were left out. Other studies of three of our worst misses, which we looked for only afterwards, differ from those used by up to tenfold and lie nearer to ours, so these figures may overstate our errors up to twofold.", "series": ["The In–Te system: Hall coefficients"], "doubts": ["Dispersion may matter to its structure, and was left out, so any weakly bound layers or chains may lie too far apart.", "Some of these results are doubtful; see the notes after them."], "with_the_phonons'_scattering": "Its phonons weren't calculated, so its stability is unchecked too.", "Hall_coefficient_at_295_K_for_assumed_scattering_1e-10_m3_C": {"r²SCAN": {"equal_mean_free_paths": {"field along a": -3.95, "field along c": -17.3, "mean": -8.42}, "equal_relaxation_times": {"field along a": -50.4, "field along c": -60.1, "mean": -53.6}}, "PBEsol": {"equal_mean_free_paths": {"field along a": -3.26, "field along c": -10.6, "mean": -5.71}, "equal_relaxation_times": {"field along a": -28.7, "field along c": -33.5, "mean": -30.3}}, "LAK": {"equal_mean_free_paths": {"field along a": -2.32, "field along c": -25.3, "mean": -9.99}, "equal_relaxation_times": {"field along a": -74.1, "field along c": -88.4, "mean": -78.9}}, "HSE06": {"equal_mean_free_paths": {"field along a": -0.524, "field along c": -23.0, "mean": -8.01}, "equal_relaxation_times": {"field along a": -79.8, "field along c": -91.7, "mean": -83.8}}, "r²SCAN with spin–orbit coupling": {"equal_mean_free_paths": {"field along a": -7.46, "field along c": -10.2, "mean": -8.35}, "equal_relaxation_times": {"field along a": -44.7, "field along c": -50.9, "mean": -46.7}}}, "its_mean_for_equal_paths": {"sign": "All 5 methods with a value have it negative, though they share that assumption.", "range_across_methods_1e-10_m3_C": 4.28, "as_percent_of_their_mean_size": 53.0}, "from_that_mean": {"r²SCAN": {"sign": "as of electrons", "Hall_density_1e22_per_cm3": 0.742, "Hall_density_per_atom": 0.237, "Hall_mobility_for_each_nm_of_path_cm2_V_s": 1.34}, "PBEsol": {"sign": "as of electrons", "Hall_density_1e22_per_cm3": 1.09, "Hall_density_per_atom": 0.35, "Hall_mobility_for_each_nm_of_path_cm2_V_s": 1.21}, "LAK": {"sign": "as of electrons", "Hall_density_1e22_per_cm3": 0.625, "Hall_density_per_atom": 0.2, "Hall_mobility_for_each_nm_of_path_cm2_V_s": 1.28}, "HSE06": {"sign": "as of electrons", "Hall_density_1e22_per_cm3": 0.779, "Hall_density_per_atom": 0.249, "Hall_mobility_for_each_nm_of_path_cm2_V_s": 0.983}, "r²SCAN with spin–orbit coupling": {"sign": "as of electrons", "Hall_density_1e22_per_cm3": 0.747, "Hall_density_per_atom": 0.239, "Hall_mobility_for_each_nm_of_path_cm2_V_s": 1.46}}, "by_band_in_r²SCAN_for_equal_paths": {"about": "The bands near the Fermi level, upwards in energy, but for those with next to no part. Two that a screw axis sticks together on a face of the zone count as one.", "bands": [{"percent_of_the_conductivity": 0.0, "part_of_the_mean_Hall_coefficient_1e-10_m3_C": 0.037}, {"percent_of_the_conductivity": 52.7, "part_of_the_mean_Hall_coefficient_1e-10_m3_C": 22.9}, {"percent_of_the_conductivity": 47.3, "part_of_the_mean_Hall_coefficient_1e-10_m3_C": -31.4}]}, "magnetoresistance": {"about": "The rise of the resistivity in a field, in % and to no finer than 0.001, for equal paths. It depends only on the field times the path. A mean is over fields and currents along x, y and z. These values have no lab check.", "transverse_mean": {"r²SCAN": {"100 T nm": 1.3, "1000 T nm": 73.0}, "PBEsol": {"100 T nm": 1.2, "1000 T nm": 60.0}, "LAK": {"100 T nm": 1.6, "1000 T nm": 89.0}, "HSE06": {"100 T nm": 1.7, "1000 T nm": 97.0}, "r²SCAN with spin–orbit coupling": {"100 T nm": 1.1, "1000 T nm": 62.0}}, "longitudinal_mean": {"r²SCAN": {"100 T nm": 0.41, "1000 T nm": 13.0}, "PBEsol": {"100 T nm": 0.43, "1000 T nm": 13.0}, "LAK": {"100 T nm": 0.49, "1000 T nm": 15.0}, "HSE06": {"100 T nm": 0.54, "1000 T nm": 16.0}, "r²SCAN with spin–orbit coupling": {"100 T nm": 0.42, "1000 T nm": 14.0}}, "in_r²SCAN_at_100_T_nm": {"field along x": {"current along x": 0.53, "current along y": 1.8, "current along z": 1.3}, "field along y": {"current along x": 1.8, "current along y": 0.54, "current along z": 1.3}, "field along z": {"current along x": 0.81, "current along y": 0.81, "current along z": 0.17}}}, "Fermi_surface": {"r²SCAN": {"rho_lambda_1e-16_ohm_m2": {"along a": 91.9, "along c": 38.6, "mean": 62.9}, "mean_speed_1e5_m_s": 5.19, "ballistic_conductance_1e15_S_m2": {"(0001)": 0.164, "(10-10)": 0.0959, "(11-20)": 0.0951, "(10-11)": 0.0978}}, "PBEsol": {"rho_lambda_1e-16_ohm_m2": {"along a": 65.5, "along c": 30.4, "mean": 47.3}, "mean_speed_1e5_m_s": 5.4, "ballistic_conductance_1e15_S_m2": {"(0001)": 0.213, "(10-10)": 0.132, "(11-20)": 0.131, "(10-11)": 0.135}}, "LAK": {"rho_lambda_1e-16_ohm_m2": {"along a": 115.0, "along c": 47.6, "mean": 78.3}, "mean_speed_1e5_m_s": 4.91, "ballistic_conductance_1e15_S_m2": {"(0001)": 0.133, "(10-10)": 0.0765, "(11-20)": 0.0759, "(10-11)": 0.0779}}, "HSE06": {"rho_lambda_1e-16_ohm_m2": {"along a": 119.0, "along c": 50.0, "mean": 81.6}, "mean_speed_1e5_m_s": 5.23, "ballistic_conductance_1e15_S_m2": {"(0001)": 0.127, "(10-10)": 0.0738, "(11-20)": 0.0734, "(10-11)": 0.0751}}, "r²SCAN with spin–orbit coupling": {"rho_lambda_1e-16_ohm_m2": {"along a": 83.4, "along c": 35.2, "mean": 57.3}, "mean_speed_1e5_m_s": 5.04, "ballistic_conductance_1e15_S_m2": {"(0001)": 0.181, "(10-10)": 0.107, "(11-20)": 0.106, "(10-11)": 0.109}}}, "at_0_K": {"Hall_coefficient_1e-10_m3_C": {"r²SCAN": {"equal_mean_free_paths": {"field along a": -3.17, "field along c": -17.6, "mean": -7.99}, "equal_relaxation_times": {"field along a": -50.3, "field along c": -61.2, "mean": -54.0}}, "PBEsol": {"equal_mean_free_paths": {"field along a": -4.36, "field along c": -10.6, "mean": -6.44}, "equal_relaxation_times": {"field along a": -29.3, "field along c": -34.9, "mean": -31.2}}, "LAK": {"equal_mean_free_paths": {"field along a": 0.464, "field along c": -24.8, "mean": -7.95}, "equal_relaxation_times": {"field along a": -74.3, "field along c": -90.3, "mean": -79.6}}, "HSE06": {"equal_mean_free_paths": {"field along a": 1.96, "field along c": -22.9, "mean": -6.34}, "equal_relaxation_times": {"field along a": -80.0, "field along c": -93.3, "mean": -84.4}}, "r²SCAN with spin–orbit coupling": {"equal_mean_free_paths": {"field along a": -7.65, "field along c": -9.24, "mean": -8.18}, "equal_relaxation_times": {"field along a": -44.9, "field along c": -52.2, "mean": -47.3}}}, "largest_change_of_a_component_with_finer_meshes_and_sheets_in_r²SCAN": {"equal_mean_free_paths": {"1e-10_m3_C": 0.007, "percent_of_the_largest_component": 0.0}, "equal_relaxation_times": {"1e-10_m3_C": 0.034, "percent_of_the_largest_component": 0.1}}}, "copper_calculated_likewise": {"Hall_coefficient_at_295_K_1e-10_m3_C": {"with_the_phonons'_scattering": {"r²SCAN": -0.399, "PBEsol": -0.389, "RPBE": -0.477}, "equal_mean_free_paths": {"r²SCAN": -0.357, "PBEsol": -0.358, "LAK": -0.35, "HSE06": -0.375}, "equal_relaxation_times": {"r²SCAN": -0.452, "PBEsol": -0.453, "LAK": -0.444, "HSE06": -0.472}}, "transverse_magnetoresistance_at_100_T_nm_percent": {"r²SCAN": 0.027, "PBEsol": 0.027, "LAK": 0.027, "HSE06": 0.028}}, "structure_in_r²SCAN": {"conventional_cell": {"lengths_A": [4.2857, 4.2857, 30.193], "angles_deg": [90.0, 90.0, 120.0]}, "primitive_vectors_A": [[2.1429, 1.2372, 10.0643], [-2.1429, 1.2372, 10.0643], [0.0, -2.4744, 10.0643]], "fractional_sites": [["In", 0.3989, 0.3989, 0.3989], ["In", 0.6011, 0.6011, 0.6011], ["Te", 0.0, 0.0, 0.0], ["Te", 0.2187, 0.2187, 0.2187], ["Te", 0.7813, 0.7813, 0.7813]]}, "notes_on_the_results": {"doubts": ["In r²SCAN its bands' parts of the mean Hall coefficient for equal paths nearly cancel, so unequal scattering could change even its sign.", "In r²SCAN its ρλ differs 2.4-fold between directions, so a polycrystal's Hall coefficient can lie far from this mean."]}, "run_times": ["r²SCAN relaxation of the crystal, with a search for lower electronic states, in our DFT code (5 atoms): 217 s on 32 vCPUs (Intel Xeon).", "r²SCAN Fermi sheets at 295 K, with their orbits in a magnetic field, in our DFT code (5 atoms): 115 s on 16 vCPUs (Intel Xeon).", "r²SCAN Fermi sheets at 0 K, with their orbits in a magnetic field, in our DFT code, 2 runs (5 atoms): 82 to 110 s each on 16 vCPUs (AMD EPYC, Intel Xeon).", "PBEsol Fermi sheets at 295 K, with their orbits in a magnetic field, in our DFT code (5 atoms): 87 s on 16 vCPUs (Intel Xeon).", "PBEsol Fermi sheets at 0 K, with their orbits in a magnetic field, in our DFT code (5 atoms): 20 s on 16 vCPUs (Intel Xeon).", "LAK Fermi sheets at 295 K, with their orbits in a magnetic field, in our DFT code (5 atoms): 52 s on 16 vCPUs (AMD EPYC).", "LAK Fermi sheets at 0 K, with their orbits in a magnetic field, in our DFT code (5 atoms): 22 s on 16 vCPUs (AMD EPYC).", "HSE06 Fermi sheets at 295 K, with their orbits in a magnetic field, in our DFT code (5 atoms): 69 s on 16 vCPUs (AMD EPYC).", "HSE06 Fermi sheets at 0 K, with their orbits in a magnetic field, in our DFT code (5 atoms): 91 s on 16 vCPUs (Intel Xeon).", "r²SCAN with spin–orbit coupling Fermi sheets at 295 K, with their orbits in a magnetic field, in our DFT code (5 atoms): 225 s on 16 vCPUs (Intel Xeon).", "r²SCAN with spin–orbit coupling Fermi sheets at 0 K, with their orbits in a magnetic field, in our DFT code (5 atoms): 206 s on 16 vCPUs (Intel Xeon)."]}